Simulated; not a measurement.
{"formula": "La2MnPd4As3", "space_group": "P-4m2", "property": "electric field gradients and quadrupole couplings", "method": {"name": "r²SCAN", "program": "dft", "known_error": "In our tests on 74 crystals, none a known magnet or with a U, 83 quadrupole couplings lay typically 10% from the measured ones, but small ones can be far off, and in four salts with nearly degenerate d orbitals Fe's Mössbauer splittings were mostly 1.6 to 3 times too large."}, "notes": ["The gradients are for atoms at rest. Vzz is the tensor's principal value of largest size. A coupling is the size of eQVzz/h, for the isotope's tabulated quadrupole moment Q (Stone, IAEA, INDC(NDS)-0833, 2021). A site's number counts its element's sites in the structure's order.", "The gradients are those of the magnetic state, whose order, uneven filling of the orbitals or slight distortion can give a site a gradient or an asymmetry that the structure's symmetry forbids. Where it makes a site's atoms differ, the largest is given. An NQR line leaves out the hyperfine field of that order, which would split it.", "The remaining notes are on the crystal's structure and ground state.", "r²SCAN can give a metal moments that are too large, or that the real one lacks, and can choose the wrong order."], "caution": "Some of these results are doubtful; see the notes after them.", "values": {"sites": {"La": {"Vzz_1e21_V_per_m2": -4.26, "asymmetry": 0.85, "isotope": "139La", "quadrupole_coupling_size_MHz": 21.2, "highest_NQR_line_MHz": 4.2}, "Mn": {"Vzz_1e21_V_per_m2": 1.38, "asymmetry": 0.0, "isotope": "55Mn", "quadrupole_coupling_size_MHz": 11.0, "highest_NQR_line_MHz": 3.31}, "Pd1": {"Vzz_1e21_V_per_m2": null}, "Pd2": {"Vzz_1e21_V_per_m2": null}, "Pd3": {"Vzz_1e21_V_per_m2": null}, "As1": {"Vzz_1e21_V_per_m2": -4.28, "asymmetry": 0.0, "Vzz_axis": "along c", "isotope": "75As", "quadrupole_coupling_size_MHz": 32.2, "highest_NQR_line_MHz": 16.1}, "As2": {"Vzz_1e21_V_per_m2": 4.78, "asymmetry": 0.86, "Vzz_axis": "along c (towards a neighbouring Pd)", "isotope": "75As", "quadrupole_coupling_size_MHz": 35.9, "highest_NQR_line_MHz": 20.1}}}, "structure": {"cell": {"a": 4.311, "c": 10.558}, "sites": [["La", "2g", 0, 0.5, 0.2641], ["Mn", "1a", 0, 0, 0], ["Pd", "1c", 0.5, 0.5, 0.5], ["Pd", "1d", 0, 0, 0.5], ["Pd", "2g", 0, 0.5, 0.8694], ["As", "1b", 0.5, 0.5, 0], ["As", "2g", 0, 0.5, 0.6353]], "relaxed_in": "r²SCAN", "starting_structure": "a calculated one from the Alexandria database"}, "ground_state": {"method": "r²SCAN", "program": "dft", "energy_above_hull_meV_per_atom": 87, "magnetic_order": "antiferromagnetic"}, "notes_on_the_results": {"notes": ["In 10²¹ V/m², Vzz comes out as +2.17 (asymmetry 0.00) at Pd1, +1.32 (asymmetry 0.00) at Pd2 and +9.66 (asymmetry 0.04) at Pd3. That isn't given as a value, since it's what is left of large parts that cancel, on which our codes have disagreed.", "By Löwdin's projections, As1's p orbital along the axis of Vzz holds 1.30 electrons, and the two across it 1.31 each on average; As2's p orbital along the axis of Vzz holds 1.22 electrons, and the two across it 1.27 each on average. These counts move charge from anions to cations, so they compare only between sites with like neighbours, and to about 0.03 electron. In our tests an imbalance of under 0.2 electron followed the gradient poorly.", "At La and Mn, a coarser mesh of k-points may change the gradient by up to a quarter, or by 0.04 × 10²¹ V/m² where it is small.", "Where the asymmetry is near 1, Vzz's sign and axis say little."]}, "run_times": {"this_property": ["r²SCAN single point with electric field gradients, 2 runs (20 atoms, spin-polarised): 59 s (243 k-points) and 80 s (512 k-points) on 16 vCPUs (AMD EPYC).", "r²SCAN single point (20 atoms, 243 k-points, spin-polarised): 2.6 min on 16 vCPUs (Intel Xeon).", "Together these used 79 vCPU-minutes."]}}